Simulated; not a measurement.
{"formula": "TiVPt2", "space_group": "P4/mmm", "property": "relaxed structure and formation energy", "method": {"name": "r²SCAN", "program": "dft", "known_error": "On magnetic metals in our tests, it missed measured formation enthalpies by 0.08 eV per atom and volumes by 2% on average. Its competing phases and elements may have used any of our builds. Put on one zero, their energies agreed within 0.13 meV per atom in nine of ten, but about one magnetic run in fifty ended in another state."}, "notes": ["A learned potential took the relaxation's first steps, and DFT finished it. No distortion of lower symmetry was looked for, except any that an order of spins or orbitals brings, so the crystal may be unstable against one.", "The values with spin–orbit coupling rest on a further run, with no atom moved and the spins started along c. All the others leave it out.", "The hull is built from a list of measured and predicted phases of these elements, in the same method. Most of those were relaxed by a learned potential and then loosely by DFT, which in a few left the potential's cell as it was.", "In our tests the cohesive energies of 22 transition metals missed by 0.4 eV per atom on average, and a compound carries its elements' errors in proportion.", "The states at the Fermi level are averaged over about 0.1 eV.", "The formation energy is relative to ω-Ti (lower in r²SCAN than its usual form), bcc V and fcc Pt.", "Our list of phases has no other structure of this formula, so none was compared.", "r²SCAN can give a metal moments that are too large, or that the real one lacks, and can choose the wrong order."], "caution": "Some of these results are doubtful; see the notes after them.", "values": {"formation_energy_eV_per_atom": -0.848, "energy_above_hull_meV_per_atom": 0, "cohesive_energy_eV_per_atom": 6.03, "band_gap_eV": 0.0, "states_at_fermi_level_per_eV_per_atom": 0.51, "unenhanced_sommerfeld_coefficient_mJ_per_K2_per_mol_of_atoms": 1.2, "density_g_per_cm3": 13.66, "volume_Å3_per_atom": 14.86, "magnetic_order": "antiferromagnetic", "kind_of_order_is_decided_in_this_method": true, "net_moment_μB_per_formula_unit": 0.0, "formation_energy_with_spin_orbit_eV_per_atom": -0.842, "band_gap_with_spin_orbit_eV": 0.0, "states_at_fermi_level_with_spin_orbit_per_eV_per_atom": 0.52, "dimensions_of_bonding": 3, "is_polar": false, "nearest_neighbours_Å": {"Ti–Pt": 2.76, "V–Pt": 2.76}, "neighbours": {"Ti": "8 Pt at 2.76 Å and 4 V at 2.77 Å [cuboctahedron]", "V": "8 Pt at 2.76 Å and 4 Ti at 2.77 Å [cuboctahedron]", "Pt": "4 Ti at 2.76 Å, 4 V at 2.76 Å and 4 Pt at 2.77 Å [cuboctahedron]"}, "shortest_distances_of_other_pairs_Å": {"Ti–Ti": 3.88, "V–V": 3.88}, "lowest_mixture_of_other_formulas": [{"formula": "Ti3Pt5", "space_group": "Ibam", "share_of_atoms": 0.667, "formation_energy_eV_per_atom": -1.021, "structure_is_from": "the Materials Project"}, {"formula": "V3Pt", "space_group": "Pm-3n", "share_of_atoms": 0.333, "formation_energy_eV_per_atom": -0.492, "structure_is_from": "the Materials Project"}], "energy_above_that_mixture_meV_per_atom": -3}, "structure": {"cell": {"a": 3.913, "c": 3.883}, "sites": [["Ti", "1a", 0, 0, 0], ["V", "1c", 0.5, 0.5, 0], ["Pt", "2e", 0, 0.5, 0.5]], "relaxed_in": "r²SCAN", "before_relaxation": {"source": "a calculated one from the Alexandria database", "space_group": "P4/mmm", "cell": {"a": 3.887, "c": 3.935}, "sites": [["Ti", "1a", 0, 0, 0], ["V", "1c", 0.5, 0.5, 0], ["Pt", "2e", 0, 0.5, 0.5]]}}, "notes_on_the_results": {"notes": ["In its magnetic order, a distortion strains the crystal by up to 0.3%, which is averaged out in the structure that is given."]}, "run_times": {"relaxation_and_ground_state": ["The learned potential PET-OMat, first guess at the structure, which DFT may not use (4 atoms): 7 s on 4 vCPUs (Intel Xeon).", "r²SCAN single point, 12 runs: from 5 s (4 atoms, 686 k-points, light settings) to 22 s (8 atoms, 360 k-points, spin-polarised, light settings) on 4 vCPUs (AMD EPYC), summing to 2.4 min.", "r²SCAN single point (8 atoms, 800 k-points, spin-polarised): 17 s on 16 vCPUs (AMD EPYC).", "r²SCAN relaxation (4 atoms, 600 k-points, spin-polarised, 6 steps): 22 s on 4 vCPUs (AMD EPYC).", "r²SCAN relaxation, 3 runs (spin-polarised): from 16 s (8 atoms, 300 k-points, 5 steps) to 25 s (8 atoms, 800 k-points, 4 steps) on 16 vCPUs (AMD EPYC), summing to 59 s.", "r²SCAN single point with band energies (8 atoms, 800 k-points, bands at 283 k-points, spin-polarised): 21 s on 16 vCPUs (AMD EPYC).", "r²SCAN single point with density of states (8 atoms, 192 k-points, 1,536-point k-mesh for the density of states, spin-polarised): 20 s on 16 vCPUs (AMD EPYC).", "r²SCAN+SOC single point with density of states (8 atoms, 192 k-points, 1,536-point k-mesh for the density of states): 44 s on 16 vCPUs (AMD EPYC).", "Together these used 54 vCPU-minutes."]}}